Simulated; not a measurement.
{"formula": "Ba(ClO3)2", "space_group": "Fdd2", "property": "second-order optical susceptibility", "method": {"name": "r²SCAN perturbation theory to third order, for the electrons at low frequency with the ions held", "program": "The DFT code, with our own scripts for the figures over directions", "known_error": "In our tests on 17 crystals with gaps over 1.5 eV in r²SCAN, a main entry was typically 15% from the one measured with infrared light and at worst 3 times it, in NaNO₂, and small entries were far rougher."}, "notes": ["The response has local fields but no excitons, and keeps r²SCAN's own gap, which is about 5.9 eV on its k-mesh, though a mesh can miss the band edges.", "d is half of χ⁽²⁾, in Voigt's notation with x, y and z along a, b and c. Symmetry, and Kleinman's at low frequency, gives the entries that aren't listed, and all change sign in the inverted crystal.", "A powder's d is Kurtz and Perry's root mean square over orientations, which ignores phase matching. The largest d is a size, without its sign.", "Miller's ratio is the powder's d over the cube of the mean linear susceptibility.", "The remaining notes are on the crystal's structure and ground state.", "The gap in r²SCAN is typically 20 to 30% too narrow, by our tests."], "structure": {"cell": {"a": 11.821, "b": 13.448, "c": 7.692}, "sites": [["Ba", "8a", 0, 0, 0], ["Cl", "16b", 0.0504, 0.2304, 0.6898], ["O", "16b", 0.0224, 0.3575, 0.2329], ["O", "16b", 0.0331, 0.1922, 0.1303], ["O", "16b", 0.1194, 0.2032, 0.5374]], "relaxed_in": "r²SCAN", "starting_structure": "a calculated one from the Materials Project"}, "values": {"powder_d_pm_per_V": 0.3, "largest_d_with_pump_and_harmonic_polarised_alike_pm_per_V": 0.7, "light_polarised_for_that_d": "along c", "d_pm_per_V": {"d33": 0.7, "d32": -0.07, "d31": 0.02}, "refractive_indices_for_light_polarised": {"along a": 1.604, "along b": 1.61, "along c": 1.553}, "miller_ratio_pm_per_V": 0.084}, "ground_state": {"method": "r²SCAN", "program": "dft", "energy_above_hull_meV_per_atom": 131, "magnetic_order": "none"}, "run_times": {"this_property": ["r²SCAN DFPT Raman tensors and χ⁽²⁾ with their ground state (18 atoms, 3×3×3 k-mesh, further k-points of its own for the field's response): 1.9 min on 16 vCPUs (Intel Xeon)."]}}